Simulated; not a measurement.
{"material": "I4₁/amd Sn(100) on P4₂/mnm CrO₂(110)", "family": "joints between two conductors", "design": {"substrate": "CrO2", "film": "Sn", "fit": 1}, "method": "One abrupt interface between two stoichiometric slabs in vacuum, at 0 K, with the film strained to the substrate. Indices are on the axes of each space group's standard setting. Each crystal was relaxed beforehand in r²SCAN+rVV10 in VASP. The learned potential PET-MAD ranked its faces and endings, and with D3 chose the arrangement, and but for magnetic metals and some other magnets set the film's thinning and inner displacements and each slab's far face, which DFT holds as they are. r²SCAN+rVV10 in our DFT code (PAW, 480 eV, dipole correction) relaxed up to 6 Å on each side of the interface, and the same atoms of each slab alone, for up to three pairs of endings. The values are those of the pair with the highest work of separation less the cost of its two cuts, which is the potential's less what the bare slabs gain in DFT.", "check_against_measurements": {"summary": "The works were compared with published values for 30 pairs. The 6 pairs of solid elements, whose values rest on estimated surface energies, were 0.27 J/m² off (root mean square), but the 24 of a metal on a carbide, nitride or boride, mostly measured as liquid drops and then raised by 28% (the median by which the solid metals' calculated surface energies exceed their liquids' measured surface tensions), were 1.3 J/m² too high on average, and their differences hardly beat predicting none (1.15 against 1.26 J/m²). The work functions of 41 faces, nearly all of elements, were 0.31 eV off, and 0.11 eV too low on average. Works between other compounds, and the distance, are unchecked. About a fifth of the library was added after this comparison: most of its magnets, ordered alloys and semimetals, every crystal of over 24 atoms, and those with Pr, Nd or a noble gas.", "properties": {"work of separation": {"bar": "missed, with an error in a change of 1.18 J/m², against a bar of 0.45 and 1.44 for predicting no change", "least_change_taken_as_resolved": "1.45 J/m²"}, "contact potential": {"bar": "missed, with an error in a change of 0.41 eV, against a bar of 0.30 and 0.82 for predicting no change", "least_change_taken_as_resolved": "0.45 eV"}}}, "warnings": ["r²SCAN often makes a magnetic metal's moments too large, as it may CrO₂'s.", "Nothing tests how far the two crystals would react in time, or whether this interface could be grown. Other faces, endings or oxygen contents can give very different values."], "caution": "Some of these results are doubtful; see the notes after them.", "substrate": {"formula": "CrO2", "space_group": "P4_2/mnm", "lattice_lengths_A": [4.406, 4.406, 2.914], "face": "(110)", "cells_in_the_ending": 1, "outer_planes_before_relaxing": "O, Cr₂O₂ at 1.2 Å, O at 2.5 Å", "on_the_relaxed_bare_face": "each element's outermost atom lies at a depth of 0.0 Å for O and 0.9 Å for Cr", "bare_work_function_eV": 6.06}, "film": {"formula": "Sn", "space_group": "I4_1/amd", "lattice_lengths_A": [5.836, 5.836, 3.185], "face": "(100)", "cells_in_the_ending": 1, "outer_planes_before_relaxing": "Sn₂, Sn₂ at 2.9 Å", "note": "The lattice lengths are the unstrained crystal's, and the bare levels the strained film's.", "bare_work_function_eV": 4.01}, "fit": "2 cells of Sn(100) on 2 of CrO₂(110), with [010] along [001], in 36.3 Å² and 64 atoms; the film is strained by −0.1% and −2.2% in the plane and +0.8% along its normal", "values": {"work_of_separation_J_per_m2": 1.96, "shortest_distance_across_A": 2.13, "contact_potential_eV": -2.05}, "standard_errors": {}, "definitions": {"work_of_separation_J_per_m2": "The energy to part the interface into two relaxed slabs, with the film still strained.", "shortest_distance_across_A": "The shortest distance between an atom of the substrate and one of the film.", "contact_potential_eV": "The film's work function less the substrate's, on the bare faces that join."}, "search": ["the learned potential PET-MAD, with D3's dispersion, relaxed 32 placings, and has a work of separation of 1.23 J/m² for this one", "CrO₂ ends, before relaxing and in one cell of its face, in O, Cr₂O₂ at 1.2 Å, O at 2.5 Å", "Sn ends, before relaxing and in one cell of its face, in Sn₂, Sn₂ at 2.9 Å", "the potential has no spin, and was given V in place of Cr", "in the search, magnetic CrO₂ kept its bulk's structure throughout"], "other_endings": [], "bonding": "shortest distance across 2.13 Å (Sn–O, the film's atom first); contacts within 1.17 times their covalent radii and 0.7 Å of both atoms' shortest: Sn–O 11.0 per nm² at 2.13–2.18 Å", "magnetism": ["bulk CrO₂ is ferromagnetic, with 2.3 µB on Cr and 2.0 µB for each formula unit, which came lowest from 7 collinear starts in VASP's r²SCAN before it was relaxed, by 91 meV for each magnetic atom; longer and non-collinear orders weren't tried, and the real crystal's may differ", "in our DFT code's spheres, which differ from VASP's, its magnetic atoms nearest the interface have 2.0 to 2.1 µB on Cr, against 0.9 to 2.0 µB on Cr at the bare face; inside the slab they have 1.8 µB on Cr", "with spins started as in the bulk, the joined cell has 34.6 µB, and its parts 32.0"], "moments_of_the_structures_atoms_bohr_magnetons": [-0.35, 2.1, 1.73, -0.1, -0.1, -0.1, -0.1, 1.84, 1.85, -0.11, -0.11, -0.11, -0.09, 1.88, 1.91, -0.09, -0.09, -0.1, -0.08, 1.99, 2.12, -0.03, -0.03, -0.01, -0.35, 2.1, 1.73, -0.1, -0.1, -0.1, -0.1, 1.84, 1.85, -0.11, -0.11, -0.11, -0.09, 1.88, 1.91, -0.09, -0.09, -0.1, -0.08, 1.98, 2.12, -0.03, -0.03, -0.01, -0.01, -0.01, -0.0, -0.0, -0.01, -0.0, -0.0, -0.0, -0.01, -0.01, -0.0, -0.0, -0.0, -0.01, -0.0, -0.0], "structure": {"cell_A": [[5.828, 0.0, 0.0], [0.0, 6.231, 0.0], [0.0, 0.0, 35.84]], "symbols": "O Cr Cr O O O O Cr Cr O O O O Cr Cr O O O O Cr Cr O O O O Cr Cr O O O O Cr Cr O O O O Cr Cr O O O O Cr Cr O O O Sn Sn Sn Sn Sn Sn Sn Sn Sn Sn Sn Sn Sn Sn Sn Sn", "substrate_atoms": 48, "positions_from_the_learned_potential_A": [[0.0, 0.0, 6.75], [0.0, 3.12, 7.98], [1.46, 0.0, 7.98], [1.46, 1.89, 7.98], [1.46, 4.35, 7.98], [0.0, 0.0, 9.21], [0.0, 3.12, 9.86], [0.0, 0.0, 11.09], [1.46, 3.12, 11.09], [1.46, 5.0, 11.09], [1.46, 1.23, 11.09], [0.0, 3.12, 12.32], [0.0, 0.0, 12.98], [0.0, 3.12, 14.21], [1.46, 0.0, 14.21], [1.46, 1.89, 14.21], [1.46, 4.35, 14.21], [0.0, 0.0, 15.44], [0.0, 3.12, 16.1], [0.0, 0.0, 17.33], [1.46, 3.12, 17.33], [1.46, 5.0, 17.33], [1.46, 1.23, 17.33], [0.0, 3.12, 18.56], [2.91, 0.0, 6.75], [2.91, 3.12, 7.98], [4.37, 0.0, 7.98], [4.37, 1.89, 7.98], [4.37, 4.35, 7.98], [2.91, 0.0, 9.21], [2.91, 3.12, 9.86], [2.91, 0.0, 11.09], [4.37, 3.12, 11.09], [4.37, 5.0, 11.09], [4.37, 1.23, 11.09], [2.91, 3.12, 12.32], [2.91, 0.0, 12.98], [2.91, 3.12, 14.21], [4.37, 0.0, 14.21], [4.37, 1.89, 14.21], [4.37, 4.35, 14.21], [2.91, 0.0, 15.44], [2.91, 3.12, 16.1], [2.91, 0.0, 17.33], [4.37, 3.12, 17.33], [4.37, 5.0, 17.33], [4.37, 1.23, 17.33], [2.91, 3.12, 18.56], [2.9, 5.83, 29.08], [5.81, 3.5, 29.09], [5.82, 4.3, 26.19], [2.91, 5.01, 26.19], [2.91, 5.85, 23.14], [5.83, 3.41, 23.35], [5.83, 4.22, 20.46], [2.91, 5.19, 20.11], [2.9, 2.71, 29.08], [5.81, 0.39, 29.09], [5.82, 1.18, 26.19], [2.91, 1.89, 26.19], [2.91, 2.79, 23.35], [0.0, 0.35, 23.14], [0.0, 1.01, 20.12], [2.91, 1.97, 20.44]], "relaxed_positions_A": [[0.0, 0.0, 6.75], [0.0, 3.12, 7.98], [1.46, 0.0, 7.98], [1.46, 1.89, 7.98], [1.46, 4.35, 7.98], [0.0, 0.0, 9.21], [0.0, 3.12, 9.86], [0.0, 0.0, 11.09], [1.46, 3.12, 11.09], [1.46, 5.0, 11.09], [1.46, 1.23, 11.09], [0.0, 3.12, 12.32], [0.0, 0.0, 12.98], [0.0, 3.12, 14.2], [1.46, 0.0, 14.18], [1.46, 1.89, 14.22], [1.46, 4.34, 14.22], [-0.0, -0.0, 15.44], [0.0, 3.12, 16.13], [0.0, -0.01, 17.22], [1.46, 3.11, 17.32], [1.46, 5.02, 17.51], [1.45, 1.21, 17.51], [0.0, 3.11, 18.75], [2.91, 0.0, 6.75], [2.91, 3.12, 7.98], [4.37, 0.0, 7.98], [4.37, 1.89, 7.98], [4.37, 4.35, 7.98], [2.91, 0.0, 9.21], [2.91, 3.12, 9.86], [2.91, 0.0, 11.09], [4.37, 3.12, 11.09], [4.37, 5.0, 11.09], [4.37, 1.23, 11.09], [2.91, 3.12, 12.32], [2.91, 0.0, 12.98], [2.92, 3.12, 14.2], [4.37, 0.0, 14.18], [4.37, 1.89, 14.22], [4.37, 4.34, 14.22], [2.91, 0.01, 15.44], [2.91, 3.11, 16.13], [2.91, 0.0, 17.22], [4.37, 3.11, 17.32], [4.37, 5.02, 17.51], [4.37, 1.21, 17.51], [2.91, 3.13, 18.75], [2.91, 5.85, 28.86], [5.82, 3.52, 28.86], [5.83, 4.32, 25.96], [2.92, 5.03, 25.96], [2.92, 5.98, 23.08], [5.83, 3.32, 22.96], [5.83, 4.65, 20.23], [2.91, 4.8, 20.14], [2.91, 2.73, 28.86], [5.82, 0.41, 28.86], [5.83, 1.21, 25.96], [2.92, 1.92, 25.96], [2.92, 2.93, 22.95], [0.0, 0.27, 23.08], [0.0, 1.42, 20.13], [2.92, 1.58, 20.22]], "largest_force_eV_per_A": 0.076}, "notes_on_the_results": {"warnings": ["Of CrO₂'s 16 moments, 1 collapsed in its slab alone. No other order was tried, and the values belong to those states."]}, "run_times": ["structure search with the learned potential PET-MAD and D3 (64 atoms): 94 s on 16 vCPUs (AMD EPYC).", "r²SCAN+rVV10 relaxation of a slab in our DFT code, 4 runs (16 to 64 atoms): 46 to 757 s each on 16 vCPUs (AMD EPYC, Intel Xeon).", "r²SCAN+rVV10 single point of a slab in our DFT code, 3 runs (16 to 64 atoms): 21 to 227 s each on 16 vCPUs (AMD EPYC)."]}